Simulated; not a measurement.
{"formula": "Cs2NaTiF6", "space_group": "C2/m", "property": "magnetic ordering temperature, exchange couplings and magnons", "method": {"name": "r²SCAN+U (U = 1.4 eV on Ti) fit to collinear orders' energies, with a classical Monte Carlo", "program": "The DFT code and UppASD 6.0.2", "known_error": "On oxides and fluorides with a U it was mostly too low, and came within a quarter of the measured ordering temperature for 7 of 9 in our first test but only 1 of 11 in a second, where it gave 0.1 to 2 times the measured one, and it was far too high for a ferromagnetic iodide."}, "notes": ["These values belong to the calculated collinear order, which may well not be the real one, and another order would have others.", "The couplings are from the energies of collinear orders, with the relaxed crystal held. 15 runs were made, in cells of up to 40 atoms. The k-meshes have 16 to 30 points.", "An element's sites are numbered as they come in the structure.", "The remaining notes are on the crystal's structure and ground state.", "In our tests on five chlorides and bromides, the gap in r²SCAN with a U was up to 1.5 eV too narrow. We have tested no fluoride, whose gap may be several eV too narrow.", "r²SCAN+U can choose the wrong magnetic order, or give one to a crystal that really has none.", "A U can give moments to a compound with one d electron that really has none, as it does the metal SrVO₃, and VO₂, whose ions really pair.", "With a U, an order of the d orbitals can distort a crystal far more than it really does."], "caution": "The crystal's structure or ground state is in some doubt; see the notes after the results.", "structure": {"cell": {"a": 10.914, "b": 6.316, "c": 10.804, "beta": 109.77}, "sites": [["Cs", "4i", 0.1311, 0, 0.3817], ["Cs", "4i", 0.2797, 0, 0.8464], ["Na", "4i", 0.406, 0, 0.2096], ["Ti", "2a", 0, 0, 0], ["Ti", "2d", 0, 0.5, 0.5], ["F", "4i", 0.1903, 0, 0.1109], ["F", "4i", 0.3935, 0, 0.6194], ["F", "8j", 0.037, 0.2274, 0.8918], ["F", "8j", 0.1073, 0.28, 0.6159]], "relaxed_in": "r²SCAN+U (U = 1.4 eV on Ti)", "starting_structure": "a calculated one from the Materials Project"}, "values": {"curie_temperature_K": null}, "ground_state": {"method": "r²SCAN+U", "program": "dft", "energy_above_hull_meV_per_atom": 0, "magnetic_order": "ferromagnetic", "kind_of_order_is_decided_in_this_method": false}, "notes_on_the_results": {"notes": ["They are fitted to E = −Σ J e·e over pairs of unit vectors, so a positive J favours parallel spins. There are 7 couplings, out to 8.9 Å, which take in those of longer bonds. Of the couplings, 1 is too small to tell from none, and taken as none. The fit misses the energies by 0.00 meV per spin, where those energies span 0.03 meV per spin. The spins are Ti1 1.0 and Ti2 1.0 μB, by the orders' net moments.", "No coupling reaches 0.01 meV, so its spins are as good as free, and there are no values.", "The remaining notes are on the crystal's structure and ground state.", "The crystal's relaxation began in space group R-3m with 20 atoms in the primitive cell, and didn't keep that symmetry.", "The magnetic order is undecided, since the lowest states are too close to rank with confidence."]}, "run_times": {"this_property": ["r²SCAN+U single point, 2 runs (20 atoms, 30 k-points, spin-polarised): 31 to 32 s each on 4 vCPUs (AMD EPYC).", "r²SCAN+U single point, 13 runs (40 atoms, spin-polarised): from 14 s (18 k-points) to 29 s (16 k-points) on 16 vCPUs (AMD EPYC), summing to 4.6 min.", "Together these used 77 vCPU-minutes."]}}